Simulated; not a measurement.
{"series": "Ions by the loss of Me from AuMeL (L neutral), in the gas", "what_changes": "the ligand L", "about": "These values are gathered from the members' own records, and the series may have further members that aren't given here. A pair of members is compared in the methods that have both. The methods disagree on it if two put it in opposite orders, each by more than any stated margin, and it's otherwise too close to tell if one is within that margin. Signs are counted likewise. A percentage is null where the mean size is within the margin. Agreement between methods doesn't show that they're right.", "quantities": [{"quantity": "the threshold at 0 K of dissociative attachment, with the electron on what is lost, in eV"}, {"quantity": "the threshold at 0 K of dissociative ionisation, in eV", "methods_and_checks": ["A threshold is the least energy that an electron has to bring for the parts at rest, with no barrier or resonance calculated, and a negative one means that the step gives out energy. Single points in PySCF, in a triple-zeta basis with diffuse functions (quadruple zeta for CCSD(T)), on ωB97X-D3(BJ) structures, with a shared spin–orbit shift and, unless the value is vertical, zero-point energy. A member may never have been made. Each ion has the lowest form that any start reached. Other isomers weren't searched for, and may lie lower. The check that follows covers only the members that are marked as within it. On 16 measured thresholds of dissociative ionisation (of halomethanes, three hydrides and three carbonyls), ωB97M-V is off by a mean of 0.25 eV (2.1%), which passes the limit of 3% that was set beforehand, as do its trends."], "members": [{"member": "e⁻ + AuMe(C2H4) → Au(C2H4)⁺ + CH3 + 2 e⁻ (L = C2H4, ethylene)", "ωB97M-V": 9.94, "PBE0-D3(BJ)": 10.02, "r²SCAN-D4": 10.12, "B2GP-PLYP-D3(BJ)": 10.06, "CCSD(T)": 10.11}, {"member": "e⁻ + AuMe(CO) → Au(CO)⁺ + CH3 + 2 e⁻ (L = CO, carbonyl)", "ωB97M-V": 10.82, "PBE0-D3(BJ)": 11.03, "r²SCAN-D4": 11.2, "B2GP-PLYP-D3(BJ)": 11.06, "CCSD(T)": 11.02}, {"member": "e⁻ + AuMe(N2) → Au(N2)⁺ (rearranged) + CH3 + 2 e⁻ (L = N2, dinitrogen)", "note": "Au(N2)⁺ has 1 new Au–N contact at a bonding distance (2.11 Å). So this value isn't comparable with an intact ion's.", "ωB97M-V": 11.01, "PBE0-D3(BJ)": 11.32, "r²SCAN-D4": 11.63, "B2GP-PLYP-D3(BJ)": 11.35, "CCSD(T)": 11.31}, {"member": "e⁻ + AuMe(CNMe) → Au(CNMe)⁺ + CH3 + 2 e⁻ (L = CNMe, methyl isocyanide)", "ωB97M-V": 9.66, "PBE0-D3(BJ)": 9.78, "r²SCAN-D4": 9.9, "B2GP-PLYP-D3(BJ)": 9.82, "CCSD(T)": 9.82}, {"member": "e⁻ + AuMe(PF3) → Au(PF3)⁺ + CH3 + 2 e⁻ (L = PF3, trifluorophosphine)", "ωB97M-V": 10.45, "PBE0-D3(BJ)": 10.52, "r²SCAN-D4": 10.55, "B2GP-PLYP-D3(BJ)": 10.58, "CCSD(T)": 10.55}, {"member": "e⁻ + AuMe(PH3) → Au(PH3)⁺ + CH3 + 2 e⁻ (L = PH3, phosphine)", "ωB97M-V": 9.66, "PBE0-D3(BJ)": 9.71, "r²SCAN-D4": 9.77, "B2GP-PLYP-D3(BJ)": 9.74, "CCSD(T)": 9.77}, {"member": "e⁻ + AuMe(PMe3) → Au(PMe3)⁺ + CH3 + 2 e⁻ (L = PMe3, trimethylphosphine)", "ωB97M-V": 8.81, "PBE0-D3(BJ)": 8.76, "r²SCAN-D4": 8.72, "B2GP-PLYP-D3(BJ)": 8.81, "CCSD(T)": 8.88}, {"member": "e⁻ + AuMe(NH3) → Au(NH3)⁺ + CH3 + 2 e⁻ (L = NH3, ammine)", "ωB97M-V": 9.92, "PBE0-D3(BJ)": 10.08, "r²SCAN-D4": 10.24, "B2GP-PLYP-D3(BJ)": 10.16, "CCSD(T)": 10.18}], "agreement": {"margin": 0.05, "all methods": {"on_each_member's_sign": {"agree": 8, "disagree": 0}, "on_each_pair's_order": {"agree": 26, "disagree": 0, "too_close_to_tell": 2}}, "PBE0-D3(BJ) against ωB97M-V": {"on_each_member's_sign": {"agree": 8, "disagree": 0}, "on_each_pair's_order": {"agree": 26, "disagree": 0, "too_close_to_tell": 2}, "mean_difference": 0.119, "mean_absolute_difference_as_percent_of_the_mean_size": 1.3, "mean_absolute_difference_in_changes_between_members_as_percent_of_their_mean_size": 15.4}, "r²SCAN-D4 against ωB97M-V": {"on_each_member's_sign": {"agree": 8, "disagree": 0}, "on_each_pair's_order": {"agree": 26, "disagree": 0, "too_close_to_tell": 2}, "mean_difference": 0.233, "mean_absolute_difference_as_percent_of_the_mean_size": 2.5, "mean_absolute_difference_in_changes_between_members_as_percent_of_their_mean_size": 29.9}, "B2GP-PLYP-D3(BJ) against ωB97M-V": {"on_each_member's_sign": {"agree": 8, "disagree": 0}, "on_each_pair's_order": {"agree": 26, "disagree": 0, "too_close_to_tell": 2}, "mean_difference": 0.164, "mean_absolute_difference_in_changes_between_members_as_percent_of_their_mean_size": 15.1}, "CCSD(T) against ωB97M-V": {"on_each_member's_sign": {"agree": 8, "disagree": 0}, "on_each_pair's_order": {"agree": 26, "disagree": 0, "too_close_to_tell": 2}, "mean_difference": 0.171, "mean_absolute_difference_as_percent_of_the_mean_size": 1.7, "mean_absolute_difference_in_changes_between_members_as_percent_of_their_mean_size": 11.4}}}, {"quantity": "the threshold at 0 K of dissociative attachment, with the electron on what remains, in eV"}]}